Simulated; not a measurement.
{"material": "Er₅Ga₃ on 6H-SiC(000-1)", "family": "contacts to silicon carbide", "design": {"semiconductor": "6H-SiC", "face": "(000-1)", "contact": "Er5Ga3"}, "name": "Er₅Ga₃ on 6H-SiC(000-1)", "semiconductor": "6H-SiC", "semiconductor_face": "(000-1)", "contact": "Er5Ga3", "contact_structure": "relaxed from COD 1525047", "contact_space_group": "P6_3/mcm", "spin": "none, so any magnetic order is left out", "terminating_element": null, "segregated_element": null, "method": "Periodic cells of alternating semiconductor and contact, each with two interfaces and its own orientation of the contact, which takes the strain. The learned potential PET-MAD chose each cell's endings and arrangement. Our DFT code then relaxed all but the semiconductor's middle in r²SCAN (PAW, 480 eV). A barrier joins r²SCAN's Fermi level to the bulk's HSE06 band edges through the electrostatic potential in that middle, with spin–orbit coupling in the valence edge. It is the named face's, and the interface energy is the mean of that face's and the opposite one's. The interface energy is against the bulk semiconductor and the strained contact, whose strain energy is the learned potential's, at the chemical potentials given, which are in the middle of any range that is left free, and against the pure element for any added atoms. That with no reservoir has each cell at the potentials that favour it least, of those that the two crystals allow. A relaxation has settled once its forces are under 0.12 eV/Å and the next step promises under 0.03 eV, or once they are under 0.35 eV/Å and two steps have gained under 0.03 eV.", "check_against_measurements": {"summary": "This method failed its comparison with measurements on such contacts. Against 8 published barriers of cleanly laid or reacted contacts on bare 6H-SiC, it was 0.39 eV off (root mean square), and 0.18 eV too high on average. Seven more, on oxygen-covered 3C-SiC, were 0.71 eV too low. Over all 15, the difference between two contacts was 0.51 eV off, which is worse than the 0.41 eV of predicting none, and had the right sign in only 12 of 23 pairs that differ by 0.2 eV or more. Most compounds, and interface energies, are unchecked. The calculated gaps are 0.11 to 0.14 eV under the measured ones in Hara's thesis (Kyoto University). So these values are this method's, and aren't known to be a real contact's.", "properties": {}}, "known_limit": "Where our DFT code holds a lanthanide's 4f shell in the core, it uses pslibrary's PAW files with an added f projector. That projector was set by agreement with VASP, so a repeat in VASP isn't wholly independent.", "notes": ["with one cell, the barrier is that of the arrangement found, and another search could give a different one", "on this polar face the barrier is rough, as the potential's slope in the semiconductor's middle is followed in a straight line to the face", "the 4f electrons of Er are held in the core, as for a trivalent atom", "every interface is clean and at 0 K; the search lets the outer 3 to 4 Å of each crystal mix, which for a reactive metal can take up most or all of the contact, as that may be only 11 Å thick", "the search is short and can miss the lowest arrangement, and the barriers have no image lowering or band bending", "the k-mesh is shifted to leave out the zone's centre, so states at a band's very edge aren't sampled; a negative barrier means that the Fermi level lies in the band, and its size is rough", "VASP supplied the band edges' small steps from the k-mesh to the true extrema, and the spin–orbit shift", "the learned potential was given Y in place of Er", "the search could add or remove outer atoms, so the element that meets the contact needn't be the one that usually ends this face"], "caution": "Some of these results are doubtful; see the notes after them.", "electron_barrier_eV": 1.54, "hole_barrier_eV": 1.37, "hse06_band_gap_eV": 2.91, "interface_energy_J_per_m2": 1.2, "interface_energy_with_no_reservoir_J_per_m2": 1.24, "values_are": "means over the cells", "cells_without_a_result": 0, "barrier_standard_error_eV": 0.27, "barrier_standard_error_is": "from the 0.27 eV by which such a contact's cells usually scatter", "chemical_potentials_against_the_elements_eV": {"Si": -0.36, "C": -0.36, "Er": -0.46, "Ga": -0.77}, "cells": [{"contact_face": "(0001)", "contact_strains_percent": [-4.0, -4.0], "area_angstrom2": 57.4, "formula": "C63Er21Ga13Si63", "electron_barrier_eV": 1.54, "hole_barrier_eV": 1.37, "interface_energy_J_per_m2": 1.2, "rough_electron_barrier_at_the_opposite_face_eV": 1.47, "k_mesh": [4, 4, 1], "largest_force_eV_per_angstrom": 0.073, "relaxation_settled": true, "thickest_mixed_layer_angstrom": 0.2, "contact_atoms": 34, "contact_atoms_over_3.6_angstrom_from_the_semiconductors": 22, "structure_from_the_learned_potential": {"lattice_angstrom": [[6.153, 5.329, 0.0], [-7.692, 2.664, 0.0], [-2.386, -2.852, 37.924]], "species": ["Ga", "Er", "Er", "Er", "Ga", "Ga", "Ga", "Er", "Si", "Si", "Si", "Si", "Si", "Si", "C", "C", "C", "C", "C", "C", "C", "Si", "Si", "Si", "Si", "Si", "Si", "Si", "C", "C", "C", "C", "C", "C", "C", "Si", "Si", "Si", "Si", "Si", "Si", "Si", "C", "C", "C", "C", "C", "C", "C", "Si", "Si", "Si", "Si", "Si", "Si", "Si", "C", "C", "C", "C", "C", "C", "C", "Si", "Si", "Si", "Si", "Si", "Si", "Si", "C", "C", "C", "C", "C", "C", "C", "Si", "Si", "Si", "Si", "Si", "Si", "Si", "C", "C", "C", "C", "C", "C", "C", "Si", "Si", "Si", "Si", "Si", "Si", "Si", "C", "C", "C", "C", "C", "C", "C", "Si", "Si", "Si", "Si", "Si", "Si", "Si", "C", "C", "C", "C", "C", "C", "C", "Si", "Si", "Si", "Si", "Si", "Si", "Si", "C", "C", "C", "C", "C", "C", "C", "Er", "Si", "Er", "Er", "Er", "Ga", "Ga", "Ga", "Er", "Er", "Er", "Ga", "Er", "Er", "Ga", "Er", "Ga", "Er", "Er", "Ga", "Er", "Ga", "Er", "Er", "Ga", "Er", "Er"], "cartesian_positions_angstrom": [[3.26, 3.37, -13.976], [0.961, 1.449, -14.043], [3.995, 6.016, -12.812], [-1.552, 6.129, -12.789], [-4.92, 1.826, -12.814], [-0.906, 3.336, -12.724], [1.388, 4.44, -12.604], [-4.544, 4.489, -11.178], [-0.016, 1.803, -10.427], [4.593, 4.41, -10.372], [0.044, 7.143, -10.36], [-1.502, 4.344, -10.328], [-3.18, 1.811, -10.305], [1.586, 4.446, -10.249], [-1.574, 0.902, -9.886], [-1.504, 6.181, -9.869], [-6.242, 3.544, -9.809], [-3.004, 3.517, -9.718], [0.039, 3.536, -9.702], [3.104, 3.626, -9.685], [1.502, 6.224, -9.663], [-6.152, 3.576, -7.942], [-1.554, 0.89, -7.902], [-1.527, 6.212, -7.897], [-3.082, 3.559, -7.884], [3.089, 3.546, -7.871], [0.004, 3.538, -7.827], [1.532, 6.224, -7.805], [-1.541, 7.995, -7.295], [-4.628, 2.686, -7.253], [-3.058, 5.332, -7.255], [1.548, 2.659, -7.24], [-1.543, 2.652, -7.24], [-0.01, 5.325, -7.231], [3.083, 5.334, -7.231], [-4.621, 2.676, -5.357], [-3.069, 5.331, -5.357], [-1.54, 2.657, -5.349], [-0.006, 5.33, -5.34], [-0.001, 0.001, -5.373], [1.543, 2.661, -5.352], [3.084, 5.332, -5.344], [-6.159, 3.552, -4.721], [3.08, 3.551, -4.719], [-3.077, 3.554, -4.72], [-1.54, 6.223, -4.718], [-1.533, 0.885, -4.714], [-0.0, 3.55, -4.718], [1.538, 6.222, -4.721], [-6.153, 3.553, -2.831], [3.077, 3.553, -2.831], [-3.077, 3.553, -2.831], [-1.538, 6.217, -2.831], [-1.538, 0.888, -2.831], [0.0, 3.553, -2.831], [1.538, 6.217, -2.831], [0.0, 1.776, -2.204], [1.538, 4.441, -2.204], [-4.615, 4.441, -2.204], [4.615, 4.441, -2.204], [-3.077, 1.776, -2.204], [-1.538, 4.441, -2.204], [0.0, 7.105, -2.204], [0.0, 1.776, -0.317], [1.538, 4.441, -0.317], [-4.615, 4.441, -0.317], [4.615, 4.441, -0.317], [-3.077, 1.776, -0.317], [-1.538, 4.441, -0.317], [0.0, 7.105, -0.317], [-4.615, 2.664, 0.307], [-3.077, 5.329, 0.307], [-1.538, 2.664, 0.307], [0.0, 5.329, 0.307], [0.0, 0.0, 0.307], [1.538, 2.664, 0.307], [3.077, 5.329, 0.307], [-4.615, 2.664, 2.2], [-3.077, 5.329, 2.2], [-1.538, 2.664, 2.2], [0.0, 5.329, 2.2], [0.0, 0.0, 2.2], [1.538, 2.664, 2.2], [3.077, 5.329, 2.2], [0.0, 1.776, 2.831], [1.538, 4.441, 2.831], [-4.615, 4.441, 2.831], [4.615, 4.441, 2.831], [-3.077, 1.776, 2.831], [-1.538, 4.441, 2.831], [0.0, 7.105, 2.831], [0.0, 1.776, 4.722], [1.537, 4.44, 4.721], [-4.617, 4.438, 4.72], [4.617, 4.437, 4.72], [-3.077, 1.774, 4.722], [-1.538, 4.439, 4.72], [0.001, 7.104, 4.721], [-6.156, 3.55, 5.351], [3.076, 3.55, 5.343], [-3.077, 3.552, 5.344], [-1.534, 6.214, 5.348], [-1.538, 0.883, 5.344], [-0.001, 3.553, 5.35], [1.539, 6.215, 5.353], [3.076, 3.55, 7.228], [-3.075, 3.551, 7.232], [-1.536, 0.878, 7.233], [-6.16, 3.545, 7.244], [-1.527, 6.215, 7.24], [-0.006, 3.555, 7.246], [1.536, 6.213, 7.248], [-4.615, 2.666, 7.847], [-3.072, 5.339, 7.845], [1.535, 2.662, 7.849], [-1.544, 2.65, 7.841], [-1.545, 7.983, 7.864], [3.082, 5.319, 7.859], [0.004, 5.329, 7.882], [-4.573, 2.709, 9.746], [-3.059, 5.35, 9.738], [1.517, 2.653, 9.745], [-1.587, 2.656, 9.748], [3.077, 5.362, 9.755], [-1.559, 7.94, 9.78], [0.032, 5.293, 9.816], [-3.07, 3.597, 10.368], [-6.176, 3.524, 10.38], [1.59, 6.235, 10.411], [3.063, 3.559, 10.398], [-0.045, 3.524, 10.384], [-1.503, 6.193, 10.472], [-1.537, 0.876, 10.44], [0.057, 1.882, 12.105], [2.81, 2.917, 12.22], [-5.702, 1.894, 12.232], [-2.034, 4.595, 12.333], [3.503, 5.548, 12.685], [0.939, 4.257, 13.644], [-3.356, 2.601, 14.203], [-7.562, 2.628, 14.453], [-5.134, 4.752, 14.749], [0.916, 6.241, 15.71], [-0.967, 2.551, 15.631], [-6.603, 3.382, 16.95], [-2.642, 6.812, 16.892], [-3.687, 3.54, 17.706], [3.015, 6.074, 17.868], [1.736, 3.497, 17.949], [-0.953, 4.546, 17.834], [-0.738, 1.705, 19.247], [0.299, 6.819, 19.285], [0.481, 4.016, 20.747], [-2.222, 5.088, 20.526], [-3.478, 2.446, 20.712], [3.222, 4.969, 20.788], [-5.463, 4.391, 21.639], [-7.735, 2.478, 21.59], [0.582, 5.987, 22.961], [-1.279, 2.467, 22.638]]}, "structure_relaxed_in_r2scan": {"lattice_angstrom": [[6.153, 5.329, 0.0], [-7.692, 2.664, 0.0], [-2.38, -2.857, 37.531]], "species": ["Ga", "Er", "Er", "Er", "Ga", "Ga", "Ga", "Er", "Si", "Si", "Si", "Si", "Si", "Si", "C", "C", "C", "C", "C", "C", "C", "Si", "Si", "Si", "Si", "Si", "Si", "Si", "C", "C", "C", "C", "C", "C", "C", "Si", "Si", "Si", "Si", "Si", "Si", "Si", "C", "C", "C", "C", "C", "C", "C", "Si", "Si", "Si", "Si", "Si", "Si", "Si", "C", "C", "C", "C", "C", "C", "C", "Si", "Si", "Si", "Si", "Si", "Si", "Si", "C", "C", "C", "C", "C", "C", "C", "Si", "Si", "Si", "Si", "Si", "Si", "Si", "C", "C", "C", "C", "C", "C", "C", "Si", "Si", "Si", "Si", "Si", "Si", "Si", "C", "C", "C", "C", "C", "C", "C", "Si", "Si", "Si", "Si", "Si", "Si", "Si", "C", "C", "C", "C", "C", "C", "C", "Si", "Si", "Si", "Si", "Si", "Si", "Si", "C", "C", "C", "C", "C", "C", "C", "Er", "Si", "Er", "Er", "Er", "Ga", "Ga", "Ga", "Er", "Er", "Er", "Ga", "Er", "Er", "Ga", "Er", "Ga", "Er", "Er", "Ga", "Er", "Ga", "Er", "Er", "Ga", "Er", "Er"], "cartesian_positions_angstrom": [[3.305, 3.36, -13.841], [1.016, 1.453, -13.923], [4.065, 6.039, -12.785], [-1.511, 6.187, -12.74], [-4.841, 1.812, -12.732], [-0.923, 3.416, -12.804], [1.392, 4.463, -12.56], [-4.567, 4.496, -11.083], [-0.011, 1.782, -10.436], [4.593, 4.417, -10.405], [0.06, 7.137, -10.375], [-1.484, 4.322, -10.363], [-3.198, 1.801, -10.321], [1.573, 4.448, -10.238], [-1.582, 0.901, -9.899], [-1.511, 6.169, -9.909], [-6.243, 3.528, -9.794], [-2.997, 3.509, -9.738], [0.039, 3.518, -9.695], [3.107, 3.636, -9.681], [1.498, 6.218, -9.64], [-6.152, 3.574, -7.926], [-1.564, 0.892, -7.902], [-1.531, 6.206, -7.909], [-3.084, 3.556, -7.888], [3.089, 3.549, -7.864], [0.0, 3.532, -7.829], [1.527, 6.222, -7.798], [-1.548, 7.992, -7.301], [-4.627, 2.682, -7.243], [-3.06, 5.328, -7.256], [1.546, 2.661, -7.233], [-1.548, 2.652, -7.24], [-0.016, 5.322, -7.231], [3.078, 5.333, -7.224], [-4.621, 2.675, -5.353], [-3.069, 5.329, -5.358], [-1.544, 2.656, -5.35], [-0.01, 5.327, -5.341], [-0.006, -0.003, -5.374], [1.541, 2.66, -5.35], [3.082, 5.332, -5.342], [-6.163, 3.55, -4.722], [3.08, 3.551, -4.719], [-3.077, 3.554, -4.719], [-1.54, 6.221, -4.719], [-1.534, 0.885, -4.715], [-0.002, 3.549, -4.718], [1.535, 6.22, -4.72], [-6.153, 3.553, -2.831], [3.077, 3.553, -2.831], [-3.077, 3.553, -2.831], [-1.538, 6.217, -2.831], [-1.538, 0.888, -2.831], [0.0, 3.553, -2.831], [1.538, 6.217, -2.831], [0.0, 1.776, -2.204], [1.538, 4.441, -2.204], [-4.615, 4.441, -2.204], [4.615, 4.441, -2.204], [-3.077, 1.776, -2.204], [-1.538, 4.441, -2.204], [0.0, 7.105, -2.204], [0.0, 1.776, -0.317], [1.538, 4.441, -0.317], [-4.615, 4.441, -0.317], [4.615, 4.441, -0.317], [-3.077, 1.776, -0.317], [-1.538, 4.441, -0.317], [0.0, 7.105, -0.317], [-4.615, 2.664, 0.307], [-3.077, 5.329, 0.307], [-1.538, 2.664, 0.307], [0.0, 5.329, 0.307], [0.0, 0.0, 0.307], [1.538, 2.664, 0.307], [3.077, 5.329, 0.307], [-4.615, 2.664, 2.2], [-3.077, 5.329, 2.2], [-1.538, 2.664, 2.2], [0.0, 5.329, 2.2], [0.0, 0.0, 2.2], [1.538, 2.664, 2.2], [3.077, 5.329, 2.2], [0.0, 1.776, 2.831], [1.538, 4.441, 2.831], [-4.615, 4.441, 2.831], [4.615, 4.441, 2.831], [-3.077, 1.776, 2.831], [-1.538, 4.441, 2.831], [0.0, 7.105, 2.831], [0.005, 1.773, 4.724], [1.544, 4.438, 4.723], [-4.612, 4.436, 4.723], [4.622, 4.437, 4.721], [-3.072, 1.773, 4.724], [-1.532, 4.438, 4.722], [0.007, 7.101, 4.723], [-6.149, 3.546, 5.354], [3.083, 3.548, 5.349], [-3.072, 3.551, 5.35], [-1.529, 6.212, 5.35], [-1.533, 0.881, 5.349], [0.006, 3.55, 5.351], [1.546, 6.213, 5.356], [3.09, 3.547, 7.236], [-3.066, 3.546, 7.243], [-1.525, 0.875, 7.239], [-6.148, 3.536, 7.251], [-1.517, 6.211, 7.242], [0.007, 3.548, 7.246], [1.548, 6.212, 7.252], [-4.604, 2.66, 7.871], [-3.057, 5.335, 7.858], [1.548, 2.654, 7.855], [-1.529, 2.646, 7.851], [-1.534, 7.976, 7.877], [3.092, 5.316, 7.87], [0.018, 5.324, 7.884], [-4.546, 2.702, 9.774], [-3.036, 5.336, 9.752], [1.544, 2.651, 9.741], [-1.568, 2.662, 9.755], [3.094, 5.346, 9.76], [-1.551, 7.941, 9.789], [0.044, 5.29, 9.806], [-3.043, 3.59, 10.386], [-6.161, 3.524, 10.408], [1.606, 6.222, 10.446], [3.083, 3.54, 10.408], [-0.014, 3.525, 10.392], [-1.481, 6.187, 10.495], [-1.528, 0.879, 10.462], [0.07, 1.907, 12.07], [2.866, 2.953, 12.233], [-5.826, 1.83, 12.152], [-2.072, 4.595, 12.358], [3.422, 5.633, 12.614], [0.862, 4.289, 13.615], [-3.494, 2.638, 14.164], [-7.585, 2.673, 14.446], [-5.188, 4.886, 14.742], [0.815, 6.27, 15.679], [-1.003, 2.585, 15.5], [-6.646, 3.433, 16.875], [-2.75, 6.923, 16.859], [-3.745, 3.624, 17.476], [2.914, 6.197, 17.852], [1.69, 3.564, 17.881], [-0.998, 4.611, 17.633], [-0.776, 1.78, 19.074], [0.229, 6.804, 19.121], [0.479, 3.977, 20.64], [-2.231, 5.022, 20.303], [-3.468, 2.379, 20.345], [3.237, 4.924, 20.627], [-5.438, 4.352, 21.346], [-7.753, 2.483, 21.298], [0.586, 6.024, 22.686], [-1.358, 2.394, 22.361]]}}], "notes_on_the_results": {"notes": ["the learned potential has this contact's own cell up to 4% from r²SCAN's, so its choice of cells, and the strain energy that the interface energy rests on, are less sure"]}, "run_times": ["structure search with the learned potential PET-MAD (160 atoms): 689 s on 16 vCPUs (AMD EPYC).", "r²SCAN relaxation in our DFT code (160 atoms): 143 s on 16 vCPUs (Intel Xeon).", "r²SCAN single point in our DFT code (160 atoms): 781 s on 16 vCPUs (Intel Xeon)."]}